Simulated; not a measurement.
{"formula": "Al16Si2B6O37", "space_group": "C2/m", "property": "band gap under pressure", "method": {"name": "r²SCAN, from cells of slightly less and more volume with the shape and atoms relaxed, at 0 K", "program": "dft", "known_error": "In our tests of r²SCAN on nine mostly stiff crystals without moments, the gap's dE/d ln V was on average 1.0 eV from the measured one and its dE/dP 7 meV per GPa, though a soft crystal's error per GPa can be many times that."}, "notes": ["The remaining notes are on the crystal's structure and ground state.", "The gap in r²SCAN is typically 20 to 30% too narrow, by our tests."], "values": {"gap_slope_with_pressure_meV_per_GPa": 29.0, "gap_slope_with_log_volume_eV": -4.79, "least_direct_gap_slope_with_log_volume_eV": -4.58, "hydrostatic_bulk_modulus_GPa": 165}, "structure": {"cell": {"a": 14.766, "b": 5.571, "c": 15.081, "beta": 92.12}, "sites": [["Al", "4e", 0.25, 0.25, 0], ["Al", "4f", 0.25, 0.25, 0.5], ["Al", "4i", 0.0709, 0, 0.5676], ["Al", "4i", 0.1773, 0, 0.8419], ["Al", "4i", 0.3103, 0, 0.6575], ["Al", "4i", 0.3683, 0, 0.8372], ["Al", "8j", 0.0038, 0.246, 0.7421], ["Si", "4i", 0.0746, 0, 0.0809], ["B", "4i", 0.1216, 0, 0.3821], ["B", "4i", 0.3647, 0, 0.1365], ["B", "4i", 0.3973, 0, 0.3982], ["O", "2a", 0, 0, 0], ["O", "4i", 0.0555, 0, 0.4504], ["O", "4i", 0.0703, 0, 0.298], ["O", "4i", 0.0753, 0, 0.7818], ["O", "4i", 0.1763, 0, 0.0422], ["O", "4i", 0.1975, 0, 0.5619], ["O", "4i", 0.2652, 0, 0.7667], ["O", "4i", 0.2958, 0, 0.9335], ["O", "4i", 0.3318, 0, 0.4593], ["O", "4i", 0.4236, 0, 0.2073], ["O", "4i", 0.4236, 0, 0.722], ["O", "8j", 0.0642, 0.239, 0.141], ["O", "8j", 0.0673, 0.2847, 0.6328], ["O", "8j", 0.1674, 0.2878, 0.8998], ["O", "8j", 0.1796, 0.2154, 0.3936]], "relaxed_in": "r²SCAN", "starting_structure": "a calculated one from the Open Quantum Materials Database"}, "ground_state": {"method": "r²SCAN", "program": "dft", "energy_above_hull_meV_per_atom": 0, "band_gap_eV": 5.1, "magnetic_order": "none"}, "notes_on_the_results": {"notes": ["With 2% less and more volume (steps of 0.02 in ln V), and the shape and atoms relaxed, the pressure changes by +3.43 and −3.17 GPa, which is a bulk modulus of 165 GPa. Each 1% of volume changes a by 0.46%, b by 0.20% and c by 0.34%, and the angles too.", "The r²SCAN gap changes by +98 meV when squeezed and by −94 meV when stretched, so dE/d ln V is −4.79 eV and dE/dP is 29.0 meV per GPa.", "The least direct gap changes by +93 meV when squeezed and by −90 meV when stretched, so its dE/d ln V is −4.58 eV and its dE/dP is 27.7 meV per GPa."]}, "run_times": {"this_property": ["r²SCAN relaxation in a fixed cell, 7 runs (61 atoms, 80 k-points): from 47 s (3 steps) to 2.2 min (7 steps) on 16 vCPUs (Intel Xeon), summing to 10 min.", "r²SCAN single point with band energies, 3 runs (61 atoms, 16 k-points, bands at 36 k-points): 19 to 27 s each on 16 vCPUs, summing to 66 s.", "Together these used 3.0 vCPU-hours."]}}